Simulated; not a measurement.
{"formula": "AuSbF6", "space_group": "Fm-3m", "property": "elastic stiffness", "method": {"name": "r²SCAN, from the stresses under strains of about 1% with the atoms relaxed, at 0 K", "program": "dft", "known_error": "In our tests of r²SCAN on semiconductors and insulators without moments, the bulk modulus was typically 6% from the measured one (167 crystals), and the shear modulus 4%, mostly too high (57)."}, "notes": ["The constants are the independent ones, in Voigt's notation.", "The values leave out spin–orbit coupling.", "The remaining notes are on the crystal's structure and ground state.", "With spin–orbit coupling a gap in r²SCAN is usually too narrow, so it needn't be nearer the real one than the gap without."], "caution": "The crystal's structure or ground state is in some doubt; see the notes after the results.", "structure": {"cell": {"a": 8.735}, "sites": [["Au", "4a", 0, 0, 0], ["Sb", "4b", 0.5, 0.5, 0.5], ["F", "24e", 0.2821, 0, 0]], "relaxed_in": "r²SCAN", "starting_structure": "a calculated one from the Alexandria database"}, "values": {"bulk_modulus_GPa": null, "shear_modulus_GPa": null, "young_modulus_GPa": null, "poisson_ratio": null, "elastically_stable": null, "elastic_constants_GPa": {"C11": 36.8, "C12": 29.7, "C44": -0.4}, "density_g_per_cm3": 4.31}, "ground_state": {"method": "r²SCAN", "program": "dft", "energy_above_hull_meV_per_atom": 83, "magnetic_order": "none"}, "notes_on_the_results": {"notes": ["No moduli are given, since the strain ε₆ costs too little to tell whether the crystal is mechanically stable.", "The remaining notes are on the crystal's structure and ground state.", "In our tests on compounds of Rh, Ir, Pd, Pt or Au with oxygen or a halogen, so narrow a gap in r²SCAN was typically 45 to 65% narrower than HSE06's, which may itself be too wide."]}, "run_times": {"this_property": ["r²SCAN relaxation in a fixed cell for the elastic constants, 2 runs (8 atoms, 7×7×7 k-mesh, 3 steps): 10 to 11 s each on 16 vCPUs (AMD EPYC).", "r²SCAN relaxation in a fixed cell for the elastic constants (8 atoms, 7×7×7 k-mesh, 1 step): 9 s on 4 vCPUs (AMD EPYC).", "Together these used 6.2 vCPU-minutes."]}}